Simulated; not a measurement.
{"formula": "MgCo5Al4", "space_group": "P4/mmm", "property": "Bader charges", "method": {"name": "r²SCAN, with Bader's analysis of the density", "program": "our DFT code", "known_error": "In our tests on over 100 crystals, our DFT code's and VASP's mean charges of an element differed by 0.01 e in the median, and by about 0.3 e at most, in perchlorates, where our DFT code's match a calculation with all the electrons."}, "notes": ["Sites are numbered by element in the order of the structure's list, and are given only where an element's atoms differ by 0.05 e or more.", "A Bader charge is not an oxidation state: in a salt it's usually smaller, and in an alloy it also counts how the atoms share the space.", "Our own script averages the atoms' charges, and gives any maximum of the density on a bond between two like atoms of a non-metal or metalloid to those atoms.", "Electrons between the atoms, as in an electride, count as an atom's unless the density has a maximum there.", "The remaining notes are on the crystal's structure and ground state.", "r²SCAN puts the magnetic metals Cr, Fe and Co too low in energy beside many of their compounds, so one that has been made can seem unstable, most of all where that element is among its competing phases."], "caution": "The crystal's structure or ground state is in some doubt; see the notes after the results.", "structure": {"cell": {"a": 2.857, "c": 14.35}, "sites": [["Mg", "1a", 0, 0, 0], ["Co", "1d", 0.5, 0.5, 0.5], ["Co", "2h", 0.5, 0.5, 0.1132], ["Co", "2h", 0.5, 0.5, 0.3053], ["Al", "2g", 0, 0, 0.2046], ["Al", "2g", 0, 0, 0.4017]], "relaxed_in": "r²SCAN", "starting_structure": "a calculated one from the Alexandria database"}, "values": {"mean_charges_e": {"Mg": 1.56, "Co": -1.91, "Al": 2.0}, "charges_of_unlike_sites_e": {"Co1": -1.96, "Co2": -1.88, "Co3": -1.91}, "mean_basin_volumes_Å3": {"Mg": 5.0, "Co": 18.3, "Al": 5.1}}, "ground_state": {"method": "r²SCAN", "program": "our DFT code", "energy_above_hull_meV_per_atom": 65, "magnetic_order": "antiferromagnetic"}, "notes_on_the_results": {"notes": ["The remaining notes are on the crystal's structure and ground state.", "DFT often gives a metal weak moments that the real one lacks, so this one's may not be real.", "In its magnetic order, a distortion strains the crystal by up to 0.7%, which is averaged out in the structure that is given."]}, "run_times": {"this_property": ["Our DFT code, r²SCAN single point with Bader charges (20 atoms, 392 k-points, spin-polarised): 2.3 min on 16 vCPUs (AMD EPYC)."]}}